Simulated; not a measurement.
{"formula": "Tl2ScInI6", "space_group": "R3", "property": "orbital make-up of the electronic states", "method": {"name": "r²SCAN+rVV10, with Löwdin's projections of the states", "program": "our DFT code", "known_error": "In our tests on 61 crystals, our DFT code and VASP agreed within 0.05 eV on a centre and 1 point on a share nine times in ten, but another choice of orbitals often changes a share by 10 to 60% of itself, and typically moves a centre by 0.1 eV, or by 0.3 for an early metal's d and 0.7 for a metal's p."}, "notes": ["Our DFT code projects the states on free atoms' orbitals, made orthogonal by Löwdin's method, and our own script averages over energy, so counts and shares are approximate.", "A shell's centre is the mean energy of the middle 80% of its filled states, over all its element's atoms, and its marks are the means around their 10% and 90% points. Its count includes its share of the bonds, so a formally empty shell has one too.", "Energies are from the valence-band top, and states are counted down to −17 eV. A shell may have gaps between its marks, so its centre is a mean and needn't be a level. Weight in a distant band can pull a mark far out, and the centre too.", "The shares of the highest filled and the lowest empty state are means over any states that are degenerate with them. Those within 0.3 eV can differ, since a flatter band nearby can outweigh that state.", "The rest of the states lies in shells that aren't named, such as most elements' outer s, or in no orbital, as between the atoms. Most metals' empty p shells aren't projected on, so their neighbours' counts and shares take in part of that weight.", "The d shell of Sc is wide enough to take in part of the neighbours' states, so its weight in the filled states can be too high.", "These states are calculated without spin–orbit coupling, which would split I 5p, In 5p and Tl 6p.", "The remaining notes are on the crystal's structure and ground state.", "The gap of a halide in r²SCAN+rVV10 is typically 25 to 35% too narrow, by our tests."], "structure": {"cell": {"a": 8.499, "c": 20.13}, "sites": [["Tl", "3a", 0, 0, 0], ["Tl", "3a", 0, 0, 0.4773], ["Sc", "3a", 0, 0, 0.6948], ["In", "3a", 0, 0, 0.2034], ["I", "9b", 0.0314, 0.4143, 0.4418], ["I", "9b", 0.0725, 0.6929, 0.2759]], "relaxed_in": "r²SCAN+rVV10", "starting_structure": "a calculated one from the Alexandria database"}, "values": {"filled_shells": {"Tl 6s": {"electrons_per_atom": 2.0, "centre_eV": -4.57, "lower_mark_eV": -5.4, "upper_mark_eV": -1.1}, "Tl 6p": {"electrons_per_atom": 0.9, "centre_eV": null, "lower_mark_eV": null, "upper_mark_eV": -1.5}, "Sc 3d": {"electrons_per_atom": 1.6, "centre_eV": null, "lower_mark_eV": null, "upper_mark_eV": -1.0}, "In 5s": {"electrons_per_atom": 1.9, "centre_eV": -2.74, "lower_mark_eV": -4.9, "upper_mark_eV": -0.2}, "In 5p": {"electrons_per_atom": 1.0, "centre_eV": null, "lower_mark_eV": null, "upper_mark_eV": -1.5}, "I 5p": {"electrons_per_atom": 5.3, "centre_eV": -2.11, "lower_mark_eV": -3.7, "upper_mark_eV": -1.0}}, "shares_within_0.3_eV_of_the_valence_band_top_percent": {"I 5p": 56, "In 5s": 34, "Sc 3d": 4, "Tl 6s": 1, "Tl 6p": 1, "the rest": 3}, "shares_within_0.3_eV_of_the_conduction_band_bottom_percent": {"Sc 3d": 83, "I 5p": 7, "Tl 6p": 4, "In 5p": 3, "the rest": 3}, "shares_of_the_highest_filled_state_percent": {"I 5p": 57, "In 5s": 36, "Tl 6s": 2, "Tl 6p": 1, "the rest": 3}, "shares_of_the_lowest_empty_state_percent": {"Sc 3d": 81, "In 5p": 8, "Tl 6p": 5, "I 5p": 3, "the rest": 3}}, "ground_state": {"method": "r²SCAN+rVV10", "program": "our DFT code", "energy_above_hull_meV_per_atom": 56, "magnetic_order": "none"}, "notes_on_the_results": {"notes": ["Part of Tl 6p lies far down, among the s bands, which pull its lower mark down to −12.4 eV, and can pull its centre too, which comes out at −3.84 eV, so neither is given as a value.", "Part of Sc 3d lies far down, among the s bands, which pull its lower mark down to −7.3 eV, and can pull its centre too, which comes out at −2.47 eV, so neither is given as a value.", "Part of In 5p lies far down, among the s bands, which pull its lower mark down to −12.4 eV, and can pull its centre too, which comes out at −4.40 eV, so neither is given as a value."]}, "run_times": {"this_property": ["Our DFT code, r²SCAN+rVV10 single point with density of states (10 atoms, 4×4×4 k-mesh, 8×8×8 k-mesh for the density of states): 67 s on 16 vCPUs (Intel Xeon)."]}}